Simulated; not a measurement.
{"formula": "LaPd3", "space_group": "Pm-3m", "property": "a structure, formation energy and energy above competing phases from up to four learned potentials", "method": {"name": "a look by learned potentials, starting from the crystal as relaxed in r²SCAN", "program": "UPET 0.3.1; MACE 0.3.16; ASE 3.30", "run_in": "the learned potential PET-MAD", "as_run": ["Learned potentials relaxed the crystal again, with its symmetry kept, so the structure and all values here come from their relaxations and not from DFT's. They give no moments and no gap. This is PET-MAD's structure."], "in_general": "Up to four learned potentials, and not DFT, relax the crystal, its elements and its likeliest competing phases: PET-MAD 1.6 and PET-OMATPES, which learned r²SCAN, and PET-OMat and MACE-MPA-0, which learned PBE. The first that suits it gives the values. None has dispersion or tells magnetic orders apart. For nine in ten dense, nonmagnetic crystals, volume was within 1% of r²SCAN's, and energy above competing phases within 25 meV per atom. ASE relaxes each structure, and our own scripts compare their energies. A gas is taken as a solid, with a fixed correction to r²SCAN's gas in the potentials that learned that functional."}, "notes": ["potential | learned from | space group | volume (Å³ per atom) | formation energy (eV per atom) | height above the lowest mixture (meV per atom)", "Fixed settings of the potentials' relaxations of a crystal and its competing phases, unless a run says otherwise: BFGS moves the atoms and the cell together, in steps of up to 0.15 Å, until the forces are under 0.003 eV/Å or ten energies in a row lie within 0.04 meV per atom. It stops after 300 steps, or fewer in a cell of over 20 atoms, and has then settled only if its energy moved by under 2 meV per atom in the last fifth of those steps."], "values": {"volume_in_a_learned_potential_at_its_own_relaxed_structure_in_Å³_per_atom": 18.49, "formation_energy_in_a_learned_potential_at_its_own_relaxed_structures_in_eV_per_atom": -0.855, "energy_above_competing_phases_in_a_learned_potential_at_its_own_relaxed_structures_in_meV_per_atom": -69}, "structure": {"cell": {"a": 4.201}, "sites": [["La", "1a", 0, 0, 0], ["Pd", "3c", 0, 0.5, 0.5]], "relaxed_in": "r²SCAN", "starting_structure": "a measured one from the Crystallography Open Database"}, "notes_on_the_results": {"notes": ["Learned potentials relaxed the crystal again, with its symmetry kept, so the structure and all values here come from their relaxations and not from DFT's. They give no moments and no gap. This is PET-MAD's structure.", "Relaxed LaPd₃: space group Pm-3m, 4 atoms in the primitive cell, 18.49 Å³ per atom, 10.28 g/cm³", "{\"group\": \"Pm-3m\", \"cell\": {\"a\": 4.198}, \"sites\": [[\"La\", \"1a\", 0, 0, 0], [\"Pd\", \"3c\", 0, 0.5, 0.5]]}", "Neighbours: La has 12 Pd at 2.97 Å [cuboctahedron]. Pd has 4 La at 2.97 Å and 8 Pd at 2.97 Å [cuboctahedron].", "PET-MAD | r²SCAN | Pm-3m | 18.49 | −0.855 | −69", "PET-OMATPES | r²SCAN | Pm-3m | 18.56 | −0.826 | −56", "PET-OMat | PBE | Pm-3m | 18.92 | −0.808 | −67", "MACE-MPA-0 | PBE | Pm-3m | 19.20 | −0.809 | −61", "Each potential's energies are on its own scale. It relaxed the elements too, and the listed phases that were likeliest to compete: 4 compounds of other formulas. In PET-MAD the energy above these competing phases is −69 meV per atom, which is the height above the mixture.", "In PET-MAD, PET-OMATPES and PET-OMat, the lowest mixture is 66% La₂Pd₇ (structure by analogy, space group R-3m) and 34% La₇Pd₁₆ (structure by analogy, space group I-42m), by atoms. In MACE-MPA-0, it is 66% La₂Pd₇ (structure by analogy, space group P6_3/mmc) and 34% La₇Pd₁₆ (structure by analogy, space group I-42m), by atoms.", "Relaxing the crystal took 2 steps in PET-MAD, 2 steps in PET-OMATPES (from PET-MAD's result), 3 steps in PET-OMat and 2 steps in MACE-MPA-0."]}, "run_times": {"this_calculation": ["The learned potentials MACE-MPA-0, PET-MAD, PET-OMat and PET-OMATPES, relaxation in each, 9 runs: from 16 s (4 atoms) to 43 s (36 atoms) on 4 vCPUs (AMD EPYC), summing to 4.8 min."]}}